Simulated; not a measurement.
{"formula": "Rb2Ni3S4", "space_group": "Fmmm", "property": "refractive index and optical absorption", "method": {"name": "r²SCAN by independent particles, moved to HSE06's gap, without excitons, local fields, phonons or spin–orbit coupling", "program": "dft"}, "notes": ["The onsets share the error of HSE06's gap. In our tests on eight compounds of Cr, Fe, Co or Ni without moments, HSE06's gap was always wider than the measured one, by 0.5 to 2.3 eV, about as much as it lay above plain r²SCAN's.", "Coordinates of k are in the reciprocal axes of the conventional cell."], "caution": "Some of these results are doubtful; see the notes after them.", "values": {"refractive_index_at_long_wavelengths": 2.37, "electronic_permittivity": 5.64, "refractive_index_at_589_nm": 2.6, "refractive_index_at_589_nm_by_polarisation": {"along a": 2.66, "along b": 2.65, "along c": 2.49}, "birefringence_at_long_wavelengths": 0.164, "birefringence_at_589_nm": 0.164, "abbe_number": null, "onset_of_direct_absorption_at_1_per_μm_eV": 2.65, "onset_above_band_gap_eV": 0.38, "onset_of_direct_absorption_at_10_per_μm_eV": 2.91, "direct_absorption_at_589_nm_per_μm": 0, "efficiency_of_an_ideal_solar_cell_0.5_μm_thick_by_direct_absorption_percent": 8.2}, "structure": {"cell": {"a": 5.865, "b": 9.934, "c": 13.804}, "sites": [["Rb", "8i", 0, 0, 0.3383], ["Ni", "4a", 0, 0, 0], ["Ni", "8e", 0.25, 0.25, 0], ["S", "16m", 0, 0.1677, 0.1037]], "relaxed_in": "r²SCAN", "starting_structure": "a calculated one from the Materials Project"}, "ground_state": {"method": "r²SCAN", "program": "dft", "energy_above_hull_meV_per_atom": 0, "magnetic_order": "none"}, "notes_on_the_results": {"notes": ["The shift to HSE06's gap, of 1.40 eV, is probably set by d or f levels. It would then be false for the other transitions, and this spectrum far from the real one.", "Every transition is moved up by 1.40 eV, which makes the least direct gap 2.60 eV, as in HSE06. The band gap in HSE06 is 2.27 eV, and without phonons nothing is absorbed between the two.", "The transition across r²SCAN's least direct gap, at a point near k = (0.48, 0.04, 1), is forbidden or nearly so: its Kane energy 2|p|²/m is under 0.01 eV. No transition at that point up to 3.0 eV higher has a mean Kane energy of 1 eV.", "Some polarisation reaches 1 per μm at 2.62 eV, and at 3.30 eV all of them do, a spread of 0.68 eV. By axis, it is first reached at 3.30 eV along a, 3.30 eV along b and 2.62 eV along c.", "Up to 10 eV, the mean ε₂, smoothed, has 6 peaks, of which the lowest in energy and the most prominent are 2.8 at 3.0 eV, 10 at 3.8 eV, 6.8 at 5.9 eV and 5.2 at 6.8 eV.", "The mean index rises by 0.2827 from 656 to 486 nm, for an Abbe number of 5.7, which doesn't count, since the crystal absorbs at or near those wavelengths.", "Sunlight (AM1.5G) offers 9.4 mA/cm² above the band gap of 2.27 eV, of which a film 500 nm thick on a mirror, with no reflection at its front, absorbs 4.5 by direct transitions. With only the radiative loss of a perfect absorber with that gap, a film's efficiency would be 8.2%. With so indirect a gap a real film also absorbs with a phonon's help, as silicon does, and could be far more efficient. That is as uncertain as the absorption near the edge.", "The shift exceeds the gap that it corrects, so the strength of the absorption near the edge is uncertain.", "The remaining notes are on the crystal's structure and ground state.", "At its size, the gap in r²SCAN is typically 20 to 40% too narrow, by our tests, and can be under half the real one."], "on_the_method": {"known_error": "In our test on pyrite, in which so large a shift was set by d levels, this method put the edge of absorption over 1 eV too high."}}, "run_times": {"this_property": ["HSE06 single point with band energies (9 atoms, 5×5×5 k-mesh, bands at 9 k-points): 28 s on 16 vCPUs (AMD EPYC).", "r²SCAN single point with independent-particle optics, 2 runs (9 atoms, 84 k-points): 14 s (1 k-point for the optics, 29 empty bands) and 2.5 min (54 empty bands) on 4 vCPUs (AMD EPYC).", "Together these used 19 vCPU-minutes."]}}